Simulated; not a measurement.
{"formula": "CmO2", "space_group": "Fm-3m", "property": "plasma frequency and Fermi velocity", "method": {"name": "r²SCAN", "program": "The DFT code and BoltzTraP2 26.3.1", "known_error": "In our tests on 28 metals, its plasma frequencies missed the measured ones by 13% in the median and were mostly too high, most of all in the magnets Fe and FeSn, at 1.7 and 2.6 times the measured."}, "notes": ["BoltzTraP2 interpolated the bands from 1059 irreducible k-points. The sums over the Fermi surface are at 300 K, without spin–orbit coupling. The plasma frequency is Drude's, unscreened. All electrons are taken to have one mean free path λ, which isn't calculated. Correlations that make electrons heavier are left out.", "In reality an actinide's 5f bands are much changed by spin–orbit coupling and by correlation, which are left out, so these figures are only a rough guide wherever those bands reach the Fermi level.", "These are the figures of the magnetic order that is given, and can change much with that order.", "The remaining notes are on the crystal's structure and ground state.", "Nearly all the compounds of Cm from which the hull is built are copies of like elements' compounds, so a missing competing phase is likelier than usual.", "A partly filled 5f shell has several states in r²SCAN, and a calculation can end in one that is up to 0.1 eV per atom above the lowest, with another gap and another ranking of the magnetic orders.", "The ground state's moments on curium are the spins alone, without the orbital moments that spin–orbit coupling brings. The real moments on curium, and their order, may be quite different, or they may vanish.", "r²SCAN can choose the wrong magnetic order in a metal."], "caution": "The crystal's structure or ground state is in some doubt; see the notes after the results.", "structure": {"cell": {"a": 5.42}, "sites": [["Cm", "4a", 0, 0, 0], ["O", "8c", 0.25, 0.25, 0.25]], "relaxed_in": "r²SCAN", "starting_structure": "a measured one from the Crystallography Open Database"}, "values": {"plasma_frequency_eV": 2.58, "rms_fermi_velocity_1e5_m_per_s": 2.2, "resistivity_times_mean_free_path_1e-16_ohm_m2": 19.2, "spin_polarisation_of_current_percent": 100}, "ground_state": {"method": "r²SCAN", "program": "dft", "energy_above_hull_meV_per_atom": 0, "magnetic_order": "ferromagnetic"}, "notes_on_the_results": {"notes": ["The mean plasma frequency is 2.58 eV for the majority spin and 0.00 eV for the minority spin, which add in squares. In these sums the two spins have 0.70 and 0.00 states per eV and atom. With one relaxation time, the current's spin polarisation is 100%, in favour of the majority spin.", "The remaining notes are on the crystal's structure and ground state.", "r²SCAN puts the filled 5f levels of curium too high and the empty ones too low, which can close a gap, and then makes its magnetic order unreliable. Such salts are usually insulators, so the real crystal may well have a gap."]}, "run_times": {"this_property": ["r²SCAN single point with band energies, 6 runs (3 atoms, 17×17×17 k-mesh, spin-polarised): from 14 s (bands at 72 k-points) to 23 s (bands at 320 k-points) on 4 vCPUs (AMD EPYC), summing to 1.9 min.", "r²SCAN single point with band energies (3 atoms, 17×17×17 k-mesh, bands at 1,059 k-points, spin-polarised): 10 s on 16 vCPUs (AMD EPYC).", "BoltzTraP2, band interpolation and Boltzmann transport, 4 runs (3 atoms, 3 bands): from 4 s (72 irreducible k-points) to 14 s (1,059 irreducible k-points) on 4 vCPUs (Intel Xeon), summing to 27 s.", "Together these used 12 vCPU-minutes."]}}